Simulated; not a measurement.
{"formula": "ErMoB3", "space_group": "P2_1/m", "property": "optical response and colour of a metal", "method": {"name": "r²SCAN", "program": "our DFT code", "known_error": "In our tests on 21 metals, its reflectance near 633 nm missed the measured one by 4 percentage points in the median, but by 19 to 28 in copper, TiN and AuAl₂, and in an earlier test by 38 in VN."}, "notes": ["The spectrum is that of independent particles, without local fields or spin–orbit coupling. The free electrons' damping isn't calculated, but taken as 0.1 eV. The transitions between bands are smeared by 0.1 eV, and their lifetimes, which would smooth peaks and dips, are left out.", "A reflectance is a flat surface's at normal incidence, and the colour is that of its mirror reflection in daylight. They and ε are means over polarisations. The film is free-standing and has that mean ε, and the sunlight is AM1.5G. The sphere is far smaller than the wavelength, and a value for a range is a mean over photon energy.", "The 4f electrons of Er are held in the core, so every transition from or to them is missing.", "The lowest plasmon is taken as the first energy at which ε₁ rises through zero with an ε₂ under 2, or under 5 if that zero is sharp. The strongest peak of energy loss can lie far higher. Over 8 eV ε₁ often grazes zero, so the plasmon can be many eV wide, and another zero could have counted. Its energy hasn't been tested against measurement.", "The remaining notes are on the crystal's structure and ground state.", "Er is calculated as trivalent, with its 4f electrons held in the core, so their moment and levels are left out. Its PAW file is pslibrary's, regenerated with an added f projector that was set by agreement with VASP."], "values": {"unscreened_plasma_energy_of_free_electrons_eV": 3.48, "least_unscreened_plasma_energy_over_polarisations_eV": 3.09, "polarisation_of_plasmon_and_onset": "in the direction in which the crystal conducts best", "lowest_plasmon_eV": 20.12, "interband_onset_eV": null, "reflectance_percent": {"450 nm": 44, "550 nm": 49, "633 nm": 48, "650 nm": 49}, "permittivity_at_633_nm": {"ε1": 3.3, "ε2": 18}, "interband_ε2": {"0.5 eV": 49, "0.75 eV": 40, "1 eV": 32, "1.25 eV": 27, "1.5 eV": 22, "2 eV": 17, "3 eV": 12, "5 eV": 9.2}, "colour_CIELAB": {"L*": 75, "a*": -2, "b*": 4, "C*": 5}, "sunlight_absorbed_by_an_opaque_piece_percent": 47, "daylight_through_a_10_nm_film_percent": 26, "width_of_hyperbolic_range_eV": 0.0, "absorption_of_a_small_sphere_in_water_um2_per_um3": {"400 to 700 nm": 15, "700 to 1350 nm": 5.6}, "mean_interband_ε2_from_800_to_2500_nm": 33}, "structure": {"cell": {"a": 5.393, "b": 3.146, "c": 6.799, "beta": 101.81}, "sites": [["Er", "2e", 0.1759, 0.25, 0.2098], ["Mo", "2e", 0.3111, 0.25, 0.7206], ["B", "2e", 0.5833, 0.25, 0.0242], ["B", "2e", 0.5876, 0.25, 0.5043], ["B", "2e", 0.9163, 0.25, 0.5071]], "relaxed_in": "r²SCAN", "starting_structure": "a measured one from the Crystallography Open Database"}, "ground_state": {"method": "r²SCAN", "program": "our DFT code", "energy_above_hull_meV_per_atom": 0, "magnetic_order_without_4f_moments": "none"}, "notes_on_the_results": {"notes": ["The free electrons' plasma energy is 3.48 eV (4.0 at 37° from c, 3.2 at 25° from a and 3.1 along b). The plasmon is given for light polarised in the direction in which the crystal conducts best. That polarisation's ε₁ first rises through zero at 1.93 eV, but with an ε₂ of 22 that is too damped to count as a plasmon. The lowest zero that is sharp, or has little loss, is the plasmon at 20.12 eV.", "For light polarised in the direction in which the crystal conducts best, the ε₂ of the transitions between bands is already over 1 at 0.3 eV, the lowest energy that is looked at, so no onset is given. A clear window, in which it stays under 1 just above the plasmon, is looked for only where the plasmon lies under 5 eV.", "At 633 nm, by axis, ε is 0.10 + 22i at 25° from c, 3.6 + 17i at 13° from a and 6.2 + 14i along b. Depending on the polarisation, the reflectance runs from 43 to 55%, a contrast of 12 points.", "The absorption of a small sphere of it in water has no strong, clear peak between 0.5 and 5 eV, but rises to 47 μm² per μm³ by 5 eV. The sphere's plasmon needs ε₁ near −3.5 and a small ε₂.", "From 6.38 eV to 8 eV, the highest that is looked at, ε₁ is negative for one polarisation and positive for another, and that is the widest of several such stretches. But to count as hyperbolic it has to be larger in size than ε₂ in both, and no such range is 0.05 eV wide. Within that stretch it comes nearest at 7.08 eV, where ε is −1.4 + 7.9i along b and 2.6 + 6.9i at 7° from a."]}, "run_times": {"this_property": ["Our DFT code, r²SCAN single point with independent-particle optics (10 atoms, 504 k-points, 58 empty bands): 12 min on 4 vCPUs (AMD EPYC)."]}}